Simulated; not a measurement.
{"formula": "Ta3Fe", "space_group": "Pm-3n", "property": "magnetic ground state among collinear orders", "method": {"name": "r²SCAN", "program": "dft", "known_error": "On metals of V to Ni other than oxides and halides in our tests, it told rightly whether a magnet has a net moment or is an antiferromagnet in 82 of 96, made strong magnets' net moments 14% too large on average, and gave moments to 13 of 22 that have no magnetic order. Its competing phases and elements may have used any of our builds. Put on one zero, their energies agreed within 0.13 meV per atom in nine of ten, but about one magnetic run in fifty ended in another state."}, "notes": ["The moments are spins alone, and a site's is that within a sphere whose radius is about 0.4 of its atom's shortest bond.", "The values with spin–orbit coupling rest on a further run, with no atom moved and the spins started along c. All the others leave it out.", "r²SCAN puts the magnetic metals Cr, Fe and Co too low in energy beside many of their compounds, so one that has been made can seem unstable, most of all where that element is among its competing phases.", "Plain r²SCAN's moments in the antiferromagnetic metals that we tested were about right where the measured ones are large, but 1 to 2 μB too high where those are about 2 μB or less. Plain r²SCAN also gives moments, small or large, to many metals that have no magnetic order."], "caution": "Some of these results are doubtful; see the notes after them.", "structure": {"cell": {"a": 5.088}, "sites": [["Ta", "6c", 0.25, 0, 0.5], ["Fe", "2a", 0, 0, 0]], "relaxed_in": "r²SCAN", "starting_structure": "a calculated one from the Alexandria database"}, "values": {"magnetic_order": "antiferromagnetic", "kind_of_order_is_decided_in_this_method": true, "net_moment_μB_per_formula_unit": 0.0, "site_moments_μB": {"Fe": [2.32, -2.32]}, "with_spin_orbit": {"sizes_of_spin_moments_μB": {"Fe": 2.31}}, "without_it_on_the_same_k_points": {"sizes_of_spin_moments_μB": {"Fe": 2.31}}, "list_of_orders": [{"order": "the ground state's order (spins opposed in half of the Fe–Fe pairs at 4.42 Å and all at 5.10 Å)", "energy_meV_per_magnetic_atom": -82}, {"order": "spins opposed in half of the Fe–Fe pairs at 4.42 Å and 2/3 at 5.10 Å", "energy_meV_per_magnetic_atom": -31}, {"order": "parallel spins", "energy_meV_per_magnetic_atom": 0}, {"order": "spins opposed in half of the Fe–Fe pairs at 4.42 Å and 1/3 at 5.10 Å", "energy_meV_per_magnetic_atom": 3.2}, {"order": "spins opposed in all of the Fe–Fe pairs at 4.42 Å and none at 5.10 Å", "energy_meV_per_magnetic_atom": 122}]}, "ground_state": {"method": "r²SCAN", "program": "dft", "energy_above_hull_meV_per_atom": 65}, "notes_on_the_results": {"notes": ["By their coarse meshes of k-points, the list's energies can be several meV off.", "Another structure of this formula, one from Alexandria in space group P4/mmm, lies 21 meV per atom below the crystal.", "Spins are opposed in half of the Fe–Fe pairs at 4.41 Å and in all at 5.09 Å. The spins form (111) layers 1.5 Å apart, two up and two down.", "This is the lowest state found from six collinear starts. The list's distances and energies, per Fe, are from rougher runs with fewer k-points, on the structure relaxed from parallel spins. With the two compared states relaxed and with the full k-points, this state lies 81 meV per Fe below parallel spins. The list leaves out the state without moments, which lies at +168."]}}